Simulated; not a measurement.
{"formula": "Pt3CrO8", "space_group": "P6_3mc", "property": "shifts of the vibrations at Γ with pressure", "method": {"name": "harmonic modes at Γ, from force constants by displacements in r²SCAN, in cells with 2% less and more volume, with the shape and atoms relaxed, in the same magnetic order", "program": "The DFT code, with our own scripts for the modes and their slopes", "known_error": "In our only test on a metal, Sb, the slope was nearly twice the measured one, while in 14 insulators without moments, half of 62 measured slopes, all under 10 cm⁻¹ per GPa, were met within 0.4."}, "notes": ["A Grüneisen parameter is −d ln ν/d ln V, and a slope is that times the frequency over the bulk modulus, both at zero pressure and 0 K.", "In our tests, two codes' Grüneisen parameters differed by up to 0.15 for lines above 170 cm⁻¹, and mostly by up to 0.4 for those from 90 to 150, and none under 90 was compared. For a line near 90 cm⁻¹ that pressure softens fast, they were −5.9 and −4.4.", "In our tests on 20 non-magnetic metals in r²SCAN, 1.5 times the k-points along each axis changed the highest line's Grüneisen parameter by 3% or less in 18, and by 10 and 14% in the other two.", "The k-points can move a metal's low modes far: in our tests a denser mesh raised one by half in one metal, and made a large imaginary one real in another.", "The values leave out spin–orbit coupling.", "The remaining notes are on the crystal's structure and ground state.", "Without a U, r²SCAN can turn an insulating oxide or halide with moments into a metal.", "r²SCAN can give a metal moments that are too large, or that the real one lacks, and can choose the wrong order."], "caution": "Some of these results are doubtful; see the notes after them.", "values": {"highest_mode_slope_cm-1_per_GPa": 3.0, "highest_mode_gruneisen_parameter": 0.64, "least_gruneisen_parameter_of_modes_from_50_cm-1": -0.21, "modes": [{"frequency_cm-1": 78, "symmetry": "E2", "allowed_in": "Raman", "gruneisen_parameter": 1.4, "slope_cm-1_per_GPa": 0.8, "kinetic_energy_and_motion": "Pt 85%"}, {"frequency_cm-1": 111, "symmetry": "B1", "allowed_in": "neither Raman nor infrared", "gruneisen_parameter": 2.0, "slope_cm-1_per_GPa": 1.6, "kinetic_energy_and_motion": "Pt 87%"}, {"frequency_cm-1": 136, "symmetry": "A2", "allowed_in": "neither Raman nor infrared", "gruneisen_parameter": 0.2, "slope_cm-1_per_GPa": 0.2, "kinetic_energy_and_motion": "Pt 91%"}, {"frequency_cm-1": 147, "symmetry": "B2", "allowed_in": "neither Raman nor infrared", "gruneisen_parameter": 0.6, "slope_cm-1_per_GPa": 0.6, "kinetic_energy_and_motion": "Pt 93%"}, {"frequency_cm-1": 155, "symmetry": "E1", "allowed_in": "Raman and infrared", "gruneisen_parameter": 0.3, "slope_cm-1_per_GPa": 0.3, "kinetic_energy_and_motion": "Pt 89%"}, {"frequency_cm-1": 160, "symmetry": "E2", "allowed_in": "Raman", "gruneisen_parameter": 0.4, "slope_cm-1_per_GPa": 0.5, "kinetic_energy_and_motion": "Pt 84%"}, {"frequency_cm-1": 198, "symmetry": "E2", "allowed_in": "Raman", "gruneisen_parameter": -0.01, "slope_cm-1_per_GPa": 0.0, "kinetic_energy_and_motion": "O 40%, Cr 32%, Pt 28%"}, {"frequency_cm-1": 226, "symmetry": "E1", "allowed_in": "Raman and infrared", "gruneisen_parameter": -0.21, "slope_cm-1_per_GPa": -0.3, "kinetic_energy_and_motion": "Pt 60%, O 31%"}, {"frequency_cm-1": 244, "symmetry": "E1", "allowed_in": "Raman and infrared", "gruneisen_parameter": 0.05, "slope_cm-1_per_GPa": 0.1, "kinetic_energy_and_motion": "O 76%, Pt 20%"}, {"frequency_cm-1": 250, "symmetry": "E2", "allowed_in": "Raman", "gruneisen_parameter": 0.12, "slope_cm-1_per_GPa": 0.2, "kinetic_energy_and_motion": "Pt 68%, O 31%"}, {"frequency_cm-1": 254, "symmetry": "A1", "allowed_in": "Raman and infrared", "gruneisen_parameter": 1.36, "slope_cm-1_per_GPa": 2.5, "kinetic_energy_and_motion": "Pt 51%, Cr 40%"}, {"frequency_cm-1": 264, "symmetry": "B1", "allowed_in": "neither Raman nor infrared", "gruneisen_parameter": 1.02, "slope_cm-1_per_GPa": 2.0, "kinetic_energy_and_motion": "Cr 74%, O 25%"}, {"frequency_cm-1": 287, "symmetry": "E1", "allowed_in": "Raman and infrared", "gruneisen_parameter": 1.42, "slope_cm-1_per_GPa": 3.0, "kinetic_energy_and_motion": "Cr 62%, Pt 32%"}, {"frequency_cm-1": 288, "symmetry": "B1", "allowed_in": "neither Raman nor infrared", "gruneisen_parameter": 0.55, "slope_cm-1_per_GPa": 1.2, "kinetic_energy_and_motion": "Pt 78%, O 21%"}, {"frequency_cm-1": 297, "symmetry": "E2", "allowed_in": "Raman", "gruneisen_parameter": 0.54, "slope_cm-1_per_GPa": 1.2, "kinetic_energy_and_motion": "O 48%, Cr 43%"}, {"frequency_cm-1": 338, "symmetry": "A1", "allowed_in": "Raman and infrared", "gruneisen_parameter": 0.23, "slope_cm-1_per_GPa": 0.6, "kinetic_energy_and_motion": "Cr 46%, Pt 27%, O 27%"}, {"frequency_cm-1": 356, "symmetry": "B1", "allowed_in": "neither Raman nor infrared", "gruneisen_parameter": 0.32, "slope_cm-1_per_GPa": 0.8, "kinetic_energy_and_motion": "O 67%, Pt 20%"}, {"frequency_cm-1": 363, "symmetry": "A1", "allowed_in": "Raman and infrared", "gruneisen_parameter": 0.54, "slope_cm-1_per_GPa": 1.4, "kinetic_energy_and_motion": "O 68%, Pt 27%"}, {"frequency_cm-1": 431, "symmetry": "E2", "allowed_in": "Raman", "gruneisen_parameter": 0.93, "slope_cm-1_per_GPa": 3.0, "kinetic_energy_and_motion": "O 83%; stretches Cr–O"}, {"frequency_cm-1": 455, "symmetry": "E1", "allowed_in": "Raman and infrared", "gruneisen_parameter": 0.51, "slope_cm-1_per_GPa": 1.7, "kinetic_energy_and_motion": "O 92%; stretches Cr–O"}, {"frequency_cm-1": 457, "symmetry": "B1", "allowed_in": "neither Raman nor infrared", "gruneisen_parameter": 1.51, "slope_cm-1_per_GPa": 5.1, "kinetic_energy_and_motion": "O 99%; stretches Pt–O"}, {"frequency_cm-1": 472, "symmetry": "A1", "allowed_in": "Raman and infrared", "gruneisen_parameter": 1.01, "slope_cm-1_per_GPa": 3.5, "kinetic_energy_and_motion": "O 97%"}, {"frequency_cm-1": 491, "symmetry": "A1", "allowed_in": "Raman and infrared", "gruneisen_parameter": 0.72, "slope_cm-1_per_GPa": 2.6, "kinetic_energy_and_motion": "O 95%; stretches Cr–O"}, {"frequency_cm-1": 511, "symmetry": "A2", "allowed_in": "neither Raman nor infrared", "gruneisen_parameter": 1.21, "slope_cm-1_per_GPa": 4.5, "kinetic_energy_and_motion": "O 91%; stretches Pt–O"}, {"frequency_cm-1": 514, "symmetry": "B1", "allowed_in": "neither Raman nor infrared", "gruneisen_parameter": 0.65, "slope_cm-1_per_GPa": 2.4, "kinetic_energy_and_motion": "O 93%; stretches Cr–O"}, {"frequency_cm-1": 525, "symmetry": "A1", "allowed_in": "Raman and infrared", "gruneisen_parameter": 1.15, "slope_cm-1_per_GPa": 4.4, "kinetic_energy_and_motion": "O 94%; stretches Pt–O and Cr–O"}, {"frequency_cm-1": 529, "symmetry": "E2", "allowed_in": "Raman", "gruneisen_parameter": 1.12, "slope_cm-1_per_GPa": 4.4, "kinetic_energy_and_motion": "O 99%; stretches Pt–O"}, {"frequency_cm-1": 530, "symmetry": "B1", "allowed_in": "neither Raman nor infrared", "gruneisen_parameter": 1.06, "slope_cm-1_per_GPa": 4.1, "kinetic_energy_and_motion": "O 96%; stretches Cr–O and Pt–O"}, {"frequency_cm-1": 540, "symmetry": "E1", "allowed_in": "Raman and infrared", "gruneisen_parameter": 0.88, "slope_cm-1_per_GPa": 3.5, "kinetic_energy_and_motion": "O 90%; stretches Pt–O"}, {"frequency_cm-1": 546, "symmetry": "E1", "allowed_in": "Raman and infrared", "gruneisen_parameter": 1.12, "slope_cm-1_per_GPa": 4.5, "kinetic_energy_and_motion": "O 99%; stretches Pt–O"}, {"frequency_cm-1": 558, "symmetry": "B2", "allowed_in": "neither Raman nor infrared", "gruneisen_parameter": 1.16, "slope_cm-1_per_GPa": 4.7, "kinetic_energy_and_motion": "O 99%; stretches Pt–O"}, {"frequency_cm-1": 563, "symmetry": "E2", "allowed_in": "Raman", "gruneisen_parameter": 0.78, "slope_cm-1_per_GPa": 3.2, "kinetic_energy_and_motion": "O 98%; stretches Pt–O"}, {"frequency_cm-1": 567, "symmetry": "E1", "allowed_in": "Raman and infrared", "gruneisen_parameter": 0.82, "slope_cm-1_per_GPa": 3.4, "kinetic_energy_and_motion": "O 96%; stretches Pt–O"}, {"frequency_cm-1": 572, "symmetry": "B2", "allowed_in": "neither Raman nor infrared", "gruneisen_parameter": 1.16, "slope_cm-1_per_GPa": 4.9, "kinetic_energy_and_motion": "O 94%; stretches Pt–O"}, {"frequency_cm-1": 573, "symmetry": "E2", "allowed_in": "Raman", "gruneisen_parameter": 1.24, "slope_cm-1_per_GPa": 5.2, "kinetic_energy_and_motion": "O 97%; stretches Pt–O"}, {"frequency_cm-1": 578, "symmetry": "E2", "allowed_in": "Raman", "gruneisen_parameter": 0.46, "slope_cm-1_per_GPa": 1.9, "kinetic_energy_and_motion": "O 92%; stretches Pt–O"}, {"frequency_cm-1": 581, "symmetry": "E1", "allowed_in": "Raman and infrared", "gruneisen_parameter": 0.52, "slope_cm-1_per_GPa": 2.2, "kinetic_energy_and_motion": "O 89%; stretches Pt–O"}, {"frequency_cm-1": 590, "symmetry": "E2", "allowed_in": "Raman", "gruneisen_parameter": 0.65, "slope_cm-1_per_GPa": 2.8, "kinetic_energy_and_motion": "O 95%; stretches Pt–O"}, {"frequency_cm-1": 591, "symmetry": "A2", "allowed_in": "neither Raman nor infrared", "gruneisen_parameter": 1.12, "slope_cm-1_per_GPa": 4.8, "kinetic_energy_and_motion": "O 100%; stretches Pt–O"}, {"frequency_cm-1": 596, "symmetry": "A1", "allowed_in": "Raman and infrared", "gruneisen_parameter": 0.7, "slope_cm-1_per_GPa": 3.1, "kinetic_energy_and_motion": "O 97%; stretches Pt–O"}, {"frequency_cm-1": 596, "symmetry": "E1", "allowed_in": "Raman and infrared", "gruneisen_parameter": 0.85, "slope_cm-1_per_GPa": 3.7, "kinetic_energy_and_motion": "O 99%; stretches Pt–O"}, {"frequency_cm-1": 611, "symmetry": "E2", "allowed_in": "Raman", "gruneisen_parameter": 1.27, "slope_cm-1_per_GPa": 5.7, "kinetic_energy_and_motion": "O 96%; stretches Pt–O"}, {"frequency_cm-1": 615, "symmetry": "B1", "allowed_in": "neither Raman nor infrared", "gruneisen_parameter": 0.49, "slope_cm-1_per_GPa": 2.2, "kinetic_energy_and_motion": "O 98%; stretches Pt–O"}, {"frequency_cm-1": 618, "symmetry": "E1", "allowed_in": "Raman and infrared", "gruneisen_parameter": 1.35, "slope_cm-1_per_GPa": 6.1, "kinetic_energy_and_motion": "O 96%; stretches Pt–O"}, {"frequency_cm-1": 623, "symmetry": "A1", "allowed_in": "Raman and infrared", "gruneisen_parameter": 0.34, "slope_cm-1_per_GPa": 1.5, "kinetic_energy_and_motion": "O 94%; stretches Pt–O"}, {"frequency_cm-1": 630, "symmetry": "B1", "allowed_in": "neither Raman nor infrared", "gruneisen_parameter": 0.64, "slope_cm-1_per_GPa": 3.0, "kinetic_energy_and_motion": "O 89%; stretches Pt–O"}], "bulk_modulus_GPa": 136, "percent_change_of_axes_for_1_percent_of_volume": {"a": 0.18, "c": 0.64}}, "structure": {"cell": {"a": 6.091, "c": 8.601}, "sites": [["Pt", "6c", 0.1678, 0.8322, 0], ["Cr", "2b", "1/3", "2/3", 0.2881], ["O", "2a", 0, 0, 0.1124], ["O", "2b", "1/3", "2/3", 0.8863], ["O", "6c", 0.1683, 0.8317, 0.3861], ["O", "6c", 0.4754, 0.5246, 0.1339]], "relaxed_in": "r²SCAN", "starting_structure": "a calculated one from the Alexandria database"}, "ground_state": {"method": "r²SCAN", "program": "dft", "energy_above_hull_meV_per_atom": 106, "magnetic_order": "ferromagnetic", "kind_of_order_is_decided_in_this_method": false}, "notes_on_the_results": {"notes": ["If it's really a metal, free electrons largely hide the infrared lines.", "A separate calculation of its harmonic spectrum, by frozen waves, found no imaginary mode at its own wavevectors.", "The remaining notes are on the crystal's structure and ground state.", "The magnetic order is undecided, since the lowest states are too close to rank with confidence.", "The Cr ions lie on a symmetry axis and, by a rough count from the net moment, may have their d level partly filled, and no run started from a Jahn–Teller distortion that alternates from ion to ion. So r²SCAN could have missed a gap that needs such a distortion, or an order of the orbitals or charges."]}, "run_times": {"this_property": ["r²SCAN relaxation in a fixed cell, 5 runs (24 atoms, 384 k-points, spin-polarised): from 56 s (4 steps) to 88 s (5 steps) on 16 vCPUs (AMD EPYC), summing to 5.9 min.", "r²SCAN finite-difference Γ-point phonons with their ground state, 3 runs (24 atoms, 384 k-points, spin-polarised): 40 to 44 min each on 16 vCPUs (Intel Xeon), summing to 2.1 h.", "Together these used 36 vCPU-hours."]}}